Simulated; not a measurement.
{"formula": "Ru2ZrSn", "space_group": "P4/mmm", "property": "Bader charges", "method": {"name": "r²SCAN, with Bader's analysis of the density", "program": "our DFT code", "known_error": "In our tests on over 100 crystals, our DFT code's and VASP's mean charges of an element differed by 0.01 e in the median, and by about 0.3 e at most, in perchlorates, where our DFT code's match a calculation with all the electrons."}, "notes": ["A Bader charge is not an oxidation state: in a salt it's usually smaller, and in an alloy it also counts how the atoms share the space.", "Our own script averages the atoms' charges, and gives any maximum of the density on a bond between two like atoms of a non-metal or metalloid to those atoms.", "Electrons between the atoms, as in an electride, count as an atom's unless the density has a maximum there.", "The values leave out spin–orbit coupling."], "values": {"mean_charges_e": {"Ru": -0.99, "Zr": 1.63, "Sn": 0.35}, "mean_basin_volumes_Å3": {"Ru": 18.8, "Zr": 12.4, "Sn": 16.6}}, "structure": {"cell": {"a": 4.481, "c": 3.317}, "sites": [["Ru", "2e", 0, 0.5, 0.5], ["Zr", "1a", 0, 0, 0], ["Sn", "1c", 0.5, 0.5, 0]], "relaxed_in": "r²SCAN", "starting_structure": "a calculated one from the Open Quantum Materials Database"}, "ground_state": {"method": "r²SCAN", "program": "our DFT code", "energy_above_hull_meV_per_atom": 73, "magnetic_order": "none"}, "notes_on_the_results": {"notes": ["The remaining notes are on the crystal's structure and ground state.", "The crystal lies 73 meV per atom above another structure of this formula, one from the Materials Project in space group Fm-3m."]}, "run_times": {"this_property": ["Our DFT code, r²SCAN single point with Bader charges (4 atoms, 3,146 k-points): 14 s on 4 vCPUs (AMD EPYC)."]}}